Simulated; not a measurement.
{"formula": "Cu2IrS4", "space_group": "Imma", "property": "orbital make-up of the electronic states", "method": {"name": "r²SCAN, with Löwdin's projections of the states", "program": "our DFT code", "known_error": "In our tests on 61 crystals, our DFT code and VASP agreed within 0.05 eV on a centre and 1 point on a share nine times in ten, but another choice of orbitals often changes a share by 10 to 60% of itself, and typically moves a centre by 0.1 eV, or by 0.3 for an early metal's d and 0.7 for a metal's p."}, "notes": ["Our DFT code projects the states on free atoms' orbitals, made orthogonal by Löwdin's method, and our own script averages over energy, so counts and shares are approximate.", "A shell's centre is the mean energy of the middle 80% of its filled states, over all its element's atoms, and its marks are the means around their 10% and 90% points. Its count includes its share of the bonds, so a formally empty shell has one too.", "Energies are from the Fermi level, and states are counted down to −12 eV, or −17 for S 3p. A shell may have gaps between its marks, so its centre is a mean and needn't be a level. Weight in a distant band can pull a mark far out, and the centre too.", "Densities of states are of both spins, and are converged to about 5%, except beside narrow peaks and in dips. Those at the Fermi level are averaged over about 0.1 eV, so beside a steep edge they take in its tail.", "The rest of the states lies in shells that aren't named, such as most elements' outer s, or in no orbital, as between the atoms. Most metals' empty p shells aren't projected on, so their neighbours' counts and shares take in part of that weight.", "These states are calculated without spin–orbit coupling, which would split Ir 5d."], "structure": {"cell": {"a": 6.824, "b": 7.014, "c": 9.863}, "sites": [["Cu", "4c", 0.25, 0.25, 0.25], ["Cu", "4e", 0, 0.25, 0.6387], ["Ir", "4a", 0, 0, 0], ["S", "8h", 0, 0.0245, 0.2391], ["S", "8i", 0.2295, 0.25, 0.9964]], "relaxed_in": "r²SCAN", "starting_structure": "a calculated one from the Alexandria database"}, "values": {"filled_shells": {"Cu 3d": {"electrons_per_atom": 9.5, "centre_eV": -2.99, "lower_mark_eV": -4.7, "upper_mark_eV": -1.5}, "Ir 5d": {"electrons_per_atom": 7.4, "centre_eV": -3.29, "lower_mark_eV": -6.0, "upper_mark_eV": -0.8}, "S 3p": {"electrons_per_atom": 4.6, "centre_eV": -3.9, "lower_mark_eV": -6.4, "upper_mark_eV": -0.7}}, "states_at_the_fermi_level_per_eV_per_atom": 0.67, "mean_states_per_eV_per_atom_in_ranges_from_the_fermi_level": {"−1.5 to 0 eV": 0.67, "−0.3 to 0 eV": 0.76, "0 to 0.3 eV": 0.7, "0 to 1.5 eV": 0.28}, "shares_at_the_fermi_level_percent": {"S 3p": 56, "Cu 3d": 21, "Ir 5d": 18, "the rest": 4}, "states_at_the_fermi_level_per_eV_per_atom_of_its_element": {"Cu 3d": 0.49, "Ir 5d": 0.85, "S 3p": 0.66}}, "ground_state": {"method": "r²SCAN", "program": "our DFT code", "energy_above_hull_meV_per_atom": 92, "magnetic_order": "none"}, "notes_on_the_results": {"notes": ["Within 1.5 eV of the Fermi level the density of states, per eV and atom and averaged over about 0.1 eV, is highest (0.95) at the lower end of that range. Unaveraged, it is under 0.002, as in a gap or a very light band, from about +1.17 to +1.62 eV."]}, "run_times": {"this_property": ["Our DFT code, r²SCAN single point with density of states (14 atoms, 7×7×7 k-mesh, 14×14×14 k-mesh for the density of states): 37 s on 16 vCPUs (AMD EPYC)."]}}